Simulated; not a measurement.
{"formula": "La2W2O9", "space_group": "P-1", "property": "Seebeck coefficient against doping and temperature", "of": {"carriers": "electrons"}, "method": {"name": "Boltzmann equation at a constant relaxation time, on r²SCAN's bands with spin–orbit coupling", "program": "The DFT code and BoltzTraP2 26.3.1"}, "notes": ["BoltzTraP2 interpolated the bands from 109 k-points that symmetry leaves distinct, and misses further points near the edges by about 1 meV.", "Each mass is that of one parabolic band with as many electrons and the same conductivity or Seebeck coefficient.", "The values without an axis are for grains of all orientations side by side. In so low a symmetry the axes are the conductivity's principal ones, which are found anew at each doping and temperature.", "While one sign of carrier conducts, the coefficient depends on how the relaxation time changes with energy, and not on its length. The second set of values has scattering in proportion to the density of states, which in doped crystals missed measurements by more, nearly always falling short, and sometimes had the wrong sign.", "The highest power factor is sought among the dopings of 10¹⁷ to 10²¹ per cm³ that give the coefficient the carriers' own sign, and leave the Fermi level within 0.5 eV of the gap.", "Doping only moves the Fermi level in the static crystal's bands, which is crude at 10²¹ per cm³. Phonon drag and polarons are left out, and whether the crystal can be so doped or so heated isn't calculated.", "The remaining notes are on the crystal's structure and ground state.", "In a wide-gap oxide of Ti, V, Nb, Ta, Mo or W, the gap in r²SCAN is typically 0 to 15% below the measured edge of absorption, by our tests."], "caution": "Some of these results are doubtful; see the notes after them.", "values": {"net_doping_per_cm3": [1e+18, 1e+19, 1e+20, 1e+21], "seebeck_coefficient_microvolt_per_K": {"300 K": [-678, -480, -284, -96], "600 K": [-724, -526, -327, -121], "900 K": [-743, -544, -345, -139]}, "seebeck_coefficient_with_scattering_by_density_of_states_microvolt_per_K": {"300 K": [-618, -420, -226, -53], "600 K": [-691, -493, -295, -96], "900 K": [-722, -524, -325, -122]}, "seebeck_coefficient_by_axis_microvolt_per_K": {"best conducting": {"300 K": [-670, -472, -275, -88], "600 K": [-718, -519, -320, -114], "900 K": [-737, -538, -339, -132]}, "second": {"300 K": [-691, -493, -296, -108], "600 K": [-734, -536, -336, -130], "900 K": [-752, -553, -354, -148]}, "third": {"300 K": [-686, -487, -290, -97], "600 K": [-725, -526, -327, -120], "900 K": [-744, -545, -346, -140]}}, "conductivity_over_relaxation_time_1e18_per_ohm_m_s": {"300 K": [0.0051, 0.051, 0.5, 3.7], "600 K": [0.003, 0.03, 0.29, 2.3], "900 K": [0.002, 0.02, 0.2, 1.6]}, "conductivity_over_relaxation_time_by_axis_1e18_per_ohm_m_s": {"best conducting": {"300 K": [0.0088, 0.087, 0.84, 6.0], "600 K": [0.0048, 0.048, 0.46, 3.6], "900 K": [0.0032, 0.031, 0.31, 2.5]}, "second": {"300 K": [0.0047, 0.047, 0.46, 3.8], "600 K": [0.003, 0.03, 0.29, 2.4], "900 K": [0.0021, 0.021, 0.21, 1.8]}, "third": {"300 K": [0.0019, 0.019, 0.19, 1.4], "600 K": [0.0011, 0.011, 0.11, 0.88], "900 K": [0.00077, 0.0077, 0.075, 0.62]}}, "fermi_level_above_the_conduction_band_bottom_eV": {"300 K": [-0.15, -0.09, -0.03, 0.05], "600 K": [-0.35, -0.24, -0.12, 0.02], "900 K": [-0.57, -0.4, -0.21, -0.02]}, "conductivity_mass_in_electron_masses": {"300 K": [5.5, 5.5, 5.7, 7.5], "600 K": [9.5, 9.5, 9.7, 12], "900 K": [14, 14, 14, 17]}, "seebeck_mass_in_electron_masses": {"300 K": [4.2, 4.2, 4.1, 3.4], "600 K": [3.0, 3.0, 2.9, 2.3], "900 K": [2.3, 2.3, 2.3, 1.8]}, "highest_power_factor_over_relaxation_time_1e10_W_per_m_K2_s": {"300 K": 5.2, "600 K": 4.5, "900 K": 3.8}, "doping_at_that_power_factor_per_cm3": {"300 K": 3e+20, "600 K": 4e+20, "900 K": 5e+20}, "seebeck_coefficient_at_that_power_factor_microvolt_per_K": {"300 K": -182, "600 K": -199, "900 K": -203}, "gap_of_these_bands_eV": 3.45}, "structure": {"cell": {"a": 7.048, "b": 7.292, "c": 7.304, "alpha": 70.42, "beta": 83.41, "gamma": 84.98}, "sites": [["La", "2i", 0.124, 0.4123, 0.2708], ["La", "2i", 0.3427, 0.8486, 0.742], ["W", "2i", 0.2219, 0.9385, 0.2711], ["W", "2i", 0.3435, 0.3543, 0.7971], ["O", "2i", 0.0091, 0.0955, 0.2288], ["O", "2i", 0.1581, 0.7459, 0.4909], ["O", "2i", 0.1545, 0.354, 0.65], ["O", "2i", 0.1818, 0.5282, 0.9038], ["O", "2i", 0.2275, 0.8181, 0.0887], ["O", "2i", 0.3127, 0.0899, 0.4166], ["O", "2i", 0.3564, 0.1973, 0.0544], ["O", "2i", 0.4786, 0.4649, 0.292], ["O", "2i", 0.4873, 0.1542, 0.7233]], "relaxed_in": "r²SCAN", "starting_structure": "a measured one from the Crystallography Open Database"}, "ground_state": {"method": "r²SCAN", "program": "dft", "energy_above_hull_meV_per_atom": 0, "magnetic_order": "none"}, "notes_on_the_results": {"notes": ["The electrons are so heavy that they may hop rather than move in bands, which the calculation assumes.", "The bands have a gap of 3.45 eV, against a gap of 3.47 eV without spin–orbit coupling. r²SCAN puts empty f bands too low and filled ones too high, so these results would be unreliable if the narrow f bands of La lay near a band edge, which this calculation doesn't tell.", "Within 0.3 eV of their bottom, the conduction bands have minima at the zone-boundary point k = (0, 0.5, 0) (one valley). Here k is in the reciprocal axes of the conventional cell. Valleys with a barrier of under 15 meV between them count as one."], "on_the_method": {"known_error": "In our only tests with gaps over 1 eV in r²SCAN, on three oxides and TiCoSb, whose gaps reach 2.2 eV, it fell short of all 14 measured coefficients, typically by a third."}}, "run_times": {"this_property": ["r²SCAN+SOC single point with band energies, 2 runs (26 atoms, 36 k-points): 60 s (bands at 61 k-points) and 66 s (bands at 76 k-points) on 16 vCPUs (AMD EPYC).", "BoltzTraP2, band interpolation and Boltzmann transport (26 atoms, 23 bands, 109 irreducible k-points): 6 s on 4 vCPUs (AMD EPYC).", "BoltzTraP2, band interpolation and search for valleys (26 atoms, 23 bands, 109 irreducible k-points): 2 s on 4 vCPUs (AMD EPYC).", "Together these used 34 vCPU-minutes."]}}